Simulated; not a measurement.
{"material": "amorphous SiO₂/largely crystalline HfO₂ with an oxide layer of 50% Ba and 50% Th", "family": "dipole layers between amorphous silica and largely crystalline hafnia", "design": {"dopant": "Ba", "codopant": "Th", "share": 50}, "added_cations_1e14_per_cm2": {"Ba": 3.63, "Th": 3.63}, "method": "Learned potentials made this structure. NEP89 quenched the two films, and PET-MAD relaxed them, and then, with every mass set to 25 u, melted the middle of the stack at 5000 K, held it at 3200 K for 4.5 ps, cooled it to 1400 K in 9 ps and then to 100 K, and relaxed it. r²SCAN at 500 eV (PAW, Γ point, dipole correction) then relaxed it for up to 12 steps, towards 0.12 eV/Å. Atoms tagged 0 stayed where the potentials put them, and those tagged 2 moved as one body. The undoped stacks' and crystalline oxides' values were calculated beforehand in the DFT code, with the same PAW files. A threshold shift is the vacuum step of a blank, which is the same stack with a layer of HfO₂, less this stack's.", "check_against_measurements": "This method missed its check: for six elements, differences between mean shifts were 0.32 V off, where 0.25 was allowed and predicting no change gives 0.44. That supports a large change's direction, and not its size. The other quantities are unchecked. No measured shift was compared for Ba. No measured shift was compared for Th.", "limits": "There is no silicon channel, gate metal or fixed charge, and the layer was put at the interface by hand. The potentials have no explicit long-range electrostatics. PET-MAD's energies favour large dipoles more than r²SCAN's do, so it probably exaggerates differences between layers. The slab's free faces can set its gap. The melt's height is fixed by an assumed volume for each oxide, which the added thickness mostly repeats.", "note": "This is one small glass. Its step scatters from glass to glass by 0.6 to 1.2 V, depending on the layer, so only the mean of many is a prediction. A state's shares are as the DFT code divides it among the atoms, and another division would give other shares.", "zero_of_the_shifts": "The blank only adds HfO₂ to HfO₂, which should shift nothing, yet its vacuum step lies 0.26 ± 0.05 V from that of the stack with no layer, for an unknown cause. So the zero of these shifts is unsure by about that much, and those from the blank were mostly more negative than the measured ones.", "threshold_shift_of_all_cells_V": {"mean": -1.018, "standard_error": 0.074, "cells": 128, "mean_from_the_stack_with_no_layer": -0.753}, "r2SCAN": {"vacuum_step_hafnia_less_silica_eV": 0.02, "slab_gap_eV": 3.645, "highest_filled_state_shares": {"Si": 0.01, "O": 0.94, "Hf": 0.02, "Th": 0.03, "Ba": 0.01}, "lowest_empty_state_shares": {"Si": 0.0, "O": 0.48, "Hf": 0.51, "Th": 0.0, "Ba": 0.01}, "threshold_shift_V": -1.18, "largest_force_left_eV_per_angstrom": 0.053, "dopants": {"Ba": {"effective_coordination_number": 5.31, "oxygen_bond_angstrom": 2.694, "share_of_its_oxygens_on_Si": 0.24, "share_of_its_oxygens_on_Hf": 0.76}, "Th": {"effective_coordination_number": 5.4, "oxygen_bond_angstrom": 2.333, "share_of_its_oxygens_on_Si": 0.16, "share_of_its_oxygens_on_Hf": 0.79}}, "Si_O_Si_bridges": 45, "oxygens_on_one_Si": 6, "O_O_bonds": 0}, "structure_from_the_learned_potentials": {"cell_angstrom": [10.5, 10.5, 30.0], "elements": "Si Si O O Si O Si O Si Si O O O O O O Si O O Si O O Si O O O O O Si O O O O Si O O Si Si O O Si O Si Si O O Si Si O O O O O O Si O O O O O O O Si O O Si O Si Si O O Si O O O O O O Hf O Hf O O O Hf O O O O O O O Hf O O Hf O O O Hf O Hf Hf Hf Hf O Hf O Hf Hf O Hf O O O O O Hf O O Hf Hf O O Hf Hf O O O O O O O O O Hf Hf O O O Hf O Hf Hf Th Th Th O O Ba O O Ba O O Ba Ba O O O O Th O O", "tags": "01010000111000011101111001001111111001100001110001010110001110011110111022211112211121111122122211112122122121122121211221212111121112221121111211111111111111111111", "positions_angstrom": [[4.026, 0.804, 6.131], [7.97, 3.629, 12.057], [7.85, 9.579, 5.285], [7.674, 6.633, 9.827], [6.425, 9.243, 6.043], [7.815, 1.216, 8.499], [9.622, 6.257, 5.96], [5.628, 2.714, 8.778], [4.767, 7.864, 10.824], [2.715, 2.49, 10.547], [1.279, 5.453, 11.67], [0.784, 2.546, 5.44], [5.471, 4.987, 5.491], [0.204, 5.222, 5.26], [9.85, 6.064, 7.579], [5.252, 7.662, 9.281], [6.816, 1.944, 9.597], [1.806, 10.115, 9.714], [6.724, 6.075, 7.552], [6.304, 6.444, 9.018], [10.344, 4.436, 9.742], [3.659, 3.792, 10.299], [0.373, 4.14, 11.259], [9.876, 7.841, 5.613], [8.093, 5.905, 5.451], [4.493, 9.388, 11.197], [2.8, 4.302, 5.379], [1.184, 4.244, 7.453], [7.515, 6.7, 11.434], [6.04, 0.85, 10.487], [5.598, 5.163, 9.716], [2.251, 2.081, 9.075], [7.196, 2.966, 13.295], [4.709, 4.005, 9.059], [7.549, 5.214, 12.046], [3.598, 0.368, 7.664], [8.024, 10.09, 8.408], [1.868, 6.637, 10.69], [5.978, 7.241, 11.748], [4.524, 2.376, 5.975], [1.084, 0.961, 5.743], [5.212, 10.276, 5.659], [9.383, 9.387, 5.855], [8.622, 9.325, 11.368], [1.983, 2.718, 16.324], [3.543, 1.342, 11.28], [1.238, 4.073, 5.841], [2.177, 0.593, 8.453], [4.113, 4.438, 7.632], [5.235, 0.715, 13.055], [6.049, 7.687, 5.644], [3.436, 6.925, 11.083], [2.629, 0.649, 5.263], [8.002, 9.444, 9.88], [7.356, 9.547, 14.093], [6.734, 9.429, 7.645], [9.28, 9.691, 7.46], [1.032, 0.646, 7.331], [7.612, 2.945, 10.606], [1.428, 2.905, 11.43], [0.996, 7.943, 10.947], [10.432, 10.447, 5.162], [4.257, 4.004, 6.074], [7.689, 9.954, 12.513], [9.621, 3.669, 12.185], [1.117, 9.564, 11.123], [10.054, 10.046, 11.225], [0.467, 5.274, 8.473], [4.886, 0.433, 11.542], [8.678, 7.744, 11.836], [1.727, 9.795, 12.566], [6.55, 6.152, 5.958], [5.593, 9.866, 24.026], [8.059, 8.446, 22.684], [3.043, 9.989, 24.14], [8.352, 4.451, 16.009], [8.726, 2.207, 17.617], [8.998, 2.768, 20.466], [7.356, 3.69, 17.628], [0.066, 10.017, 24.182], [9.895, 1.442, 23.83], [6.431, 6.205, 14.592], [9.97, 7.223, 16.449], [3.24, 4.73, 18.248], [9.662, 4.78, 23.697], [0.22, 9.946, 15.586], [5.932, 8.872, 14.393], [0.334, 4.749, 22.064], [5.951, 2.962, 16.369], [8.553, 5.154, 18.604], [3.154, 6.647, 24.067], [8.083, 4.594, 22.513], [4.979, 1.787, 20.224], [0.658, 3.106, 23.976], [8.528, 6.472, 24.157], [6.814, 10.051, 22.456], [6.555, 2.44, 19.264], [3.711, 3.243, 20.566], [5.41, 5.2, 21.945], [3.81, 3.501, 16.523], [5.622, 1.39, 22.221], [3.994, 8.452, 20.078], [4.298, 8.329, 23.578], [1.988, 3.102, 22.45], [5.946, 1.767, 14.67], [2.81, 8.356, 22.164], [1.699, 10.052, 22.533], [5.96, 4.97, 18.589], [4.35, 1.142, 23.83], [8.281, 1.212, 19.421], [0.17, 6.59, 20.194], [9.72, 8.121, 23.734], [0.468, 6.532, 24.038], [7.922, 6.341, 20.819], [2.888, 4.894, 22.223], [5.402, 7.105, 19.704], [5.875, 1.833, 24.838], [7.28, 6.746, 18.928], [0.41, 1.314, 22.177], [8.745, 3.052, 24.538], [7.024, 6.421, 22.64], [4.375, 5.162, 19.884], [8.133, 0.962, 23.109], [0.554, 4.177, 19.276], [4.417, 5.03, 23.732], [8.311, 6.316, 15.313], [7.08, 10.446, 17.882], [4.473, 10.405, 19.838], [2.907, 6.628, 20.148], [3.574, 3.106, 23.901], [0.298, 8.324, 22.118], [4.123, 1.816, 18.192], [8.742, 8.17, 18.997], [5.646, 6.858, 24.014], [2.828, 1.238, 22.309], [1.781, 6.556, 22.469], [9.424, 4.719, 20.406], [9.864, 10.477, 18.996], [6.106, 4.385, 24.518], [1.711, 9.835, 20.5], [5.12, 0.062, 17.708], [5.302, 8.562, 21.813], [0.09, 8.673, 19.897], [6.935, 2.899, 23.599], [4.869, 7.438, 15.77], [1.252, 5.999, 18.295], [8.932, 9.293, 16.984], [4.189, 2.82, 14.514], [9.854, 6.213, 14.049], [9.87, 2.566, 15.322], [7.588, 0.449, 14.925], [4.317, 8.713, 17.874], [2.645, 0.587, 14.532], [3.96, 5.342, 15.698], [7.177, 0.071, 20.603], [1.45, 1.733, 18.833], [4.768, 4.9, 13.178], [4.844, 0.437, 15.813], [8.501, 8.514, 14.656], [1.167, 8.203, 18.362], [2.716, 7.912, 14.958], [0.591, 8.009, 14.443], [7.166, 7.365, 16.938], [1.636, 6.201, 9.141]]}, "structure_after_r2SCAN": {"cell_angstrom": [10.5, 10.5, 30.0], "elements": "Si Si O O Si O Si O Si Si O O O O O O Si O O Si O O Si O O O O O Si O O O O Si O O Si Si O O Si O Si Si O O Si Si O O O O O O Si O O O O O O O Si O O Si O Si Si O O Si O O O O O O Hf O Hf O O O Hf O O O O O O O Hf O O Hf O O O Hf O Hf Hf Hf Hf O Hf O Hf Hf O Hf O O O O O Hf O O Hf Hf O O Hf Hf O O O O O O O O O Hf Hf O O O Hf O Hf Hf Th Th Th O O Ba O O Ba O O Ba Ba O O O O Th O O", "tags": "01010000111000011101111001001111111001100001110001010110001110011110111022211112211121111122122211112122122121122121211221212111121112221121111211111111111111111111", "positions_angstrom": [[4.026, 0.804, 6.131], [8.049, 3.738, 11.959], [7.85, 9.579, 5.285], [7.706, 6.737, 9.78], [6.425, 9.243, 6.043], [7.815, 1.216, 8.499], [9.622, 6.257, 5.96], [5.628, 2.714, 8.778], [4.81, 7.945, 10.807], [2.755, 2.509, 10.547], [1.366, 5.459, 11.62], [0.784, 2.546, 5.44], [5.471, 4.987, 5.491], [0.204, 5.222, 5.26], [9.85, 6.064, 7.579], [5.267, 7.709, 9.258], [6.852, 1.984, 9.59], [1.913, 10.057, 9.671], [6.724, 6.075, 7.552], [6.321, 6.488, 9.017], [10.378, 4.426, 9.736], [3.656, 3.828, 10.256], [0.444, 4.163, 11.246], [9.876, 7.841, 5.613], [8.093, 5.905, 5.451], [4.57, 9.46, 11.235], [2.8, 4.302, 5.379], [1.184, 4.244, 7.453], [7.587, 6.828, 11.392], [6.115, 0.9, 10.51], [5.63, 5.193, 9.706], [2.228, 2.066, 9.101], [7.228, 3.138, 13.18], [4.739, 4.029, 9.057], [7.684, 5.33, 11.947], [3.598, 0.368, 7.664], [8.024, 10.09, 8.408], [1.918, 6.666, 10.668], [6.039, 7.326, 11.707], [4.524, 2.376, 5.975], [1.084, 0.961, 5.743], [5.212, 10.276, 5.659], [9.383, 9.387, 5.855], [8.744, 9.438, 11.33], [2.384, 3.139, 16.387], [3.614, 1.388, 11.273], [1.238, 4.073, 5.841], [2.177, 0.593, 8.453], [4.113, 4.438, 7.632], [5.34, 0.874, 13.07], [6.049, 7.687, 5.644], [3.483, 6.993, 11.046], [2.629, 0.649, 5.263], [8.047, 9.477, 9.877], [7.726, 9.846, 14.052], [6.734, 9.429, 7.645], [9.28, 9.691, 7.46], [1.032, 0.646, 7.331], [7.684, 3.035, 10.521], [1.475, 2.914, 11.447], [1.067, 7.971, 10.996], [10.432, 10.447, 5.162], [4.257, 4.004, 6.074], [7.918, 10.216, 12.45], [9.687, 3.731, 12.176], [1.228, 9.594, 11.104], [10.185, 10.111, 11.109], [0.467, 5.274, 8.473], [4.971, 0.512, 11.582], [8.726, 7.872, 11.818], [1.861, 9.893, 12.525], [6.55, 6.152, 5.958], [6.351, 10.392, 23.912], [8.817, 8.973, 22.569], [3.802, 10.516, 24.025], [8.741, 4.838, 15.889], [9.209, 2.66, 17.492], [9.674, 3.222, 20.356], [7.783, 4.102, 17.515], [0.825, 10.544, 24.068], [10.653, 1.969, 23.715], [6.841, 6.543, 14.509], [10.5, 7.573, 16.333], [3.755, 5.24, 18.186], [10.42, 5.307, 23.582], [0.638, 10.302, 15.484], [6.32, 9.165, 14.377], [1.061, 5.3, 21.914], [6.383, 3.241, 16.286], [9.027, 5.522, 18.514], [3.913, 7.173, 23.953], [8.841, 5.121, 22.398], [5.492, 2.289, 20.192], [1.417, 3.632, 23.862], [9.286, 6.999, 24.043], [7.573, 10.577, 22.342], [7.093, 2.895, 19.24], [4.188, 3.726, 20.49], [6.155, 5.652, 21.841], [4.23, 3.845, 16.548], [6.381, 1.917, 22.106], [4.659, 8.913, 20.037], [5.056, 8.855, 23.464], [2.746, 3.628, 22.336], [6.212, 1.984, 14.653], [3.569, 8.882, 22.049], [2.458, 10.579, 22.419], [6.434, 5.411, 18.439], [5.108, 1.669, 23.716], [8.864, 1.722, 19.318], [0.683, 7.097, 19.948], [10.478, 8.648, 23.62], [1.226, 7.059, 23.924], [8.575, 6.837, 20.683], [3.647, 5.42, 22.108], [6.002, 7.503, 19.668], [6.634, 2.359, 24.724], [7.85, 7.158, 18.824], [1.177, 1.861, 22.06], [9.504, 3.579, 24.424], [7.782, 6.947, 22.526], [4.893, 5.659, 19.809], [8.892, 1.489, 22.994], [1.09, 4.709, 19.067], [5.176, 5.556, 23.618], [8.724, 6.702, 15.202], [7.584, 10.914, 17.767], [5.13, 10.878, 19.833], [3.467, 7.153, 20.114], [4.332, 3.633, 23.787], [1.04, 8.774, 21.988], [4.622, 2.286, 18.176], [9.292, 8.619, 18.845], [6.405, 7.385, 23.9], [3.586, 1.764, 22.195], [2.54, 7.083, 22.355], [10.046, 5.213, 20.28], [10.421, 10.95, 18.856], [6.864, 4.912, 24.404], [2.33, 10.338, 20.394], [5.631, 0.5, 17.714], [6.061, 9.05, 21.715], [0.677, 9.178, 19.778], [7.694, 3.426, 23.484], [5.316, 7.754, 15.782], [1.766, 6.542, 18.091], [9.415, 9.73, 16.896], [4.476, 3.06, 14.563], [10.268, 6.512, 13.948], [10.382, 3.048, 15.292], [7.929, 0.761, 14.845], [4.891, 9.13, 17.916], [2.961, 0.828, 14.564], [4.396, 5.646, 15.631], [7.922, 0.466, 20.484], [1.917, 2.256, 18.9], [5.068, 5.111, 13.222], [5.162, 0.676, 15.831], [8.935, 8.857, 14.543], [1.712, 8.755, 18.219], [3.179, 8.232, 15.007], [1.026, 8.314, 14.383], [7.675, 7.766, 16.83], [1.62, 6.244, 9.12]]}, "run_times": ["melt and quench of 2 cells with the learned potential PET-MAD, 64 runs (164 atoms): 2,105 to 6,146 s each on 4 vCPUs (AMD EPYC, Intel Xeon).", "r²SCAN relaxation, 128 runs (164 atoms): 163 to 2,644 s each on 16 vCPUs (AMD EPYC, Intel Xeon).", "HSE06 single point, 4 runs (164 atoms): 470 to 730 s each on 16 vCPUs (AMD EPYC, Intel Xeon)."]}